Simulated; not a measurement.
{"series": "Ions by the loss of X from AsH2X, in the gas", "what_changes": "the ligand X", "about": "These values are gathered from the members' own records, and the series may have further members that aren't given here. A pair of members is compared in the methods that have both. The methods disagree on it if two put it in opposite orders, each by more than any stated margin, and it's otherwise too close to tell if one is within that margin. Signs are counted likewise. A percentage is null where the mean size is within the margin. Agreement between methods doesn't show that they're right.", "quantities": [{"quantity": "the threshold at 0 K of dissociative attachment, with the electron on what is lost, in eV", "methods_and_checks": ["A threshold is the least energy that an electron has to bring for the parts at rest, with no barrier or resonance calculated, and a negative one means that the step gives out energy. Single points in PySCF, in a triple-zeta basis with diffuse functions (quadruple zeta for CCSD(T)), on ωB97X-D3(BJ) structures, with a shared spin–orbit shift and, unless the value is vertical, zero-point energy. A member may never have been made. Each ion has the lowest form that any start reached. Other isomers weren't searched for, and may lie lower. Thresholds of attachment aren't checked against measurements."], "members": [{"member": "e⁻ + AsH3 → AsH2 + H⁻ (X = H)", "ωB97M-V": 2.33, "PBE0-D3(BJ)": 2.45, "r²SCAN-D4": 2.38, "B2GP-PLYP-D3(BJ)": 2.52, "CCSD(T)": 2.39}, {"member": "e⁻ + AsH2Me → AsH2 + CH3⁻ (X = Me)", "ωB97M-V": 2.59, "PBE0-D3(BJ)": 2.69, "r²SCAN-D4": 2.57, "B2GP-PLYP-D3(BJ)": 2.63, "CCSD(T)": 2.56}, {"member": "e⁻ + AsH2Et → AsH2 + C2H5⁻ (X = Et)", "ωB97M-V": 2.79, "PBE0-D3(BJ)": 2.89, "r²SCAN-D4": 2.77, "B2GP-PLYP-D3(BJ)": 2.85, "CCSD(T)": 2.77}, {"member": "e⁻ + AsH2(iPr) → AsH2 + iPr⁻ (X = iPr, isopropyl)", "ωB97M-V": 2.72, "PBE0-D3(BJ)": 2.77, "r²SCAN-D4": 2.62, "B2GP-PLYP-D3(BJ)": 2.76, "CCSD(T)": 2.69}, {"member": "e⁻ + AsH2(tBu) → AsH2 + tBu⁻ (X = tBu, tert-butyl)", "ωB97M-V": 2.52, "PBE0-D3(BJ)": 2.52, "r²SCAN-D4": 2.35, "B2GP-PLYP-D3(BJ)": 2.52, "CCSD(T)": 2.45}, {"member": "e⁻ + AsH2(CF3) → AsH2 + CF3⁻ (X = CF3, trifluoromethyl)", "ωB97M-V": 0.92, "PBE0-D3(BJ)": 1.1, "r²SCAN-D4": 1.02, "B2GP-PLYP-D3(BJ)": 0.98, "CCSD(T)": 0.93}, {"member": "e⁻ + AsH2(vinyl) → AsH2 + C2H3⁻ (X = vinyl, vinyl)", "ωB97M-V": 2.32, "PBE0-D3(BJ)": 2.47, "r²SCAN-D4": 2.35, "B2GP-PLYP-D3(BJ)": 2.42, "CCSD(T)": 2.34}, {"member": "e⁻ + AsH2Ph → AsH2 + Ph⁻ (X = Ph)", "ωB97M-V": 1.98, "PBE0-D3(BJ)": 2.13, "r²SCAN-D4": 2.02, "B2GP-PLYP-D3(BJ)": 2.09, "CCSD(T)": 1.99}, {"member": "e⁻ + AsH2(SiH3) → AsH2 + SiH3⁻ (X = SiH3, silyl)", "ωB97M-V": 1.32, "PBE0-D3(BJ)": 1.41, "r²SCAN-D4": 1.35, "B2GP-PLYP-D3(BJ)": 1.48, "CCSD(T)": 1.33}, {"member": "e⁻ + AsH2(SiMe3) → AsH2 + SiMe3⁻ (X = SiMe3, trimethylsilyl)", "ωB97M-V": 2.07, "PBE0-D3(BJ)": 2.19, "r²SCAN-D4": 2.12, "B2GP-PLYP-D3(BJ)": 2.17, "CCSD(T)": 2.01}, {"member": "e⁻ + AsH2Cl → AsH2 + Cl⁻ (X = Cl)", "ωB97M-V": -0.45, "PBE0-D3(BJ)": -0.38, "r²SCAN-D4": -0.46, "B2GP-PLYP-D3(BJ)": -0.44, "CCSD(T)": -0.45}, {"member": "e⁻ + AsH2Br → AsH2 + Br⁻ (X = Br)", "ωB97M-V": -0.71, "PBE0-D3(BJ)": -0.62, "r²SCAN-D4": -0.7, "B2GP-PLYP-D3(BJ)": -0.67, "CCSD(T)": -0.73}, {"member": "e⁻ + AsH2I → AsH2 + I⁻ (X = I)", "ωB97M-V": -0.97, "PBE0-D3(BJ)": -0.86, "r²SCAN-D4": -0.96, "B2GP-PLYP-D3(BJ)": -0.89, "CCSD(T)": -0.97}, {"member": "e⁻ + AsH2(NCO) → AsH2 + NCO⁻ (X = NCO, isocyanato)", "ωB97M-V": -0.34, "PBE0-D3(BJ)": -0.25, "r²SCAN-D4": -0.31, "B2GP-PLYP-D3(BJ)": -0.33, "CCSD(T)": -0.41}, {"member": "e⁻ + AsH2(NH2) → AsH2 + NH2⁻ (X = NH2, amido)", "ωB97M-V": 2.02, "PBE0-D3(BJ)": 2.1, "r²SCAN-D4": 1.97, "B2GP-PLYP-D3(BJ)": 2.01, "CCSD(T)": 1.96}, {"member": "e⁻ + AsH2(NHMe) → AsH2 + NHMe⁻ (X = NHMe, methylamido)", "ωB97M-V": 2.1, "PBE0-D3(BJ)": 2.15, "r²SCAN-D4": 2.03, "B2GP-PLYP-D3(BJ)": 2.14, "CCSD(T)": 2.08}, {"member": "e⁻ + AsH2(NHtBu) → AsH2 + NHtBu⁻ (X = NHtBu, tert-butylamido)", "ωB97M-V": 1.76, "PBE0-D3(BJ)": 1.83, "r²SCAN-D4": 1.65, "B2GP-PLYP-D3(BJ)": 1.79, "CCSD(T)": 1.71}, {"member": "e⁻ + AsH2(NMe2) → AsH2 + NMe2⁻ (X = NMe2, dimethylamido)", "ωB97M-V": 1.78, "PBE0-D3(BJ)": 1.78, "r²SCAN-D4": 1.62, "B2GP-PLYP-D3(BJ)": 1.82, "CCSD(T)": 1.79}, {"member": "e⁻ + AsH2(NEtMe) → AsH2 + NEtMe⁻ (X = NEtMe, ethylmethylamido)", "ωB97M-V": 1.64, "PBE0-D3(BJ)": 1.64, "r²SCAN-D4": 1.48, "B2GP-PLYP-D3(BJ)": 1.67, "CCSD(T)": 1.64}, {"member": "e⁻ + AsH2(NEt2) → AsH2 + NEt2⁻ (X = NEt2, diethylamido)", "ωB97M-V": 1.52, "PBE0-D3(BJ)": 1.53, "r²SCAN-D4": 1.35, "B2GP-PLYP-D3(BJ)": 1.56, "CCSD(T)": 1.51}, {"member": "e⁻ + AsH2(NiPr2) → AsH2 + NiPr2⁻ (X = NiPr2, diisopropylamido)", "ωB97M-V": 1.42, "PBE0-D3(BJ)": 1.45, "r²SCAN-D4": 1.25, "B2GP-PLYP-D3(BJ)": 1.45, "CCSD(T)": 1.36}, {"member": "e⁻ + AsH2(hmds) → AsH2 + hmds⁻ (X = hmds, bis(trimethylsilyl)amido)", "ωB97M-V": 0.3, "PBE0-D3(BJ)": 0.4, "r²SCAN-D4": 0.19, "B2GP-PLYP-D3(BJ)": 0.38}, {"member": "e⁻ + AsH2(OH) → AsH2 + OH⁻ (X = OH, hydroxo)", "ωB97M-V": 1.54, "PBE0-D3(BJ)": 1.58, "r²SCAN-D4": 1.51, "B2GP-PLYP-D3(BJ)": 1.49, "CCSD(T)": 1.49}, {"member": "e⁻ + AsH2(OMe) → AsH2 + OCH3⁻ (X = OMe, methoxo)", "ωB97M-V": 1.31, "PBE0-D3(BJ)": 1.28, "r²SCAN-D4": 1.2, "B2GP-PLYP-D3(BJ)": 1.33, "CCSD(T)": 1.33}, {"member": "e⁻ + AsH2(OEt) → AsH2 + OEt⁻ (X = OEt, ethoxo)", "ωB97M-V": 1.22, "PBE0-D3(BJ)": 1.19, "r²SCAN-D4": 1.09, "B2GP-PLYP-D3(BJ)": 1.24, "CCSD(T)": 1.22}, {"member": "e⁻ + AsH2(OiPr) → AsH2 + OiPr⁻ (X = OiPr, isopropoxo)", "ωB97M-V": 1.1, "PBE0-D3(BJ)": 1.09, "r²SCAN-D4": 0.97, "B2GP-PLYP-D3(BJ)": 1.12, "CCSD(T)": 1.09}, {"member": "e⁻ + AsH2(OtBu) → AsH2 + OtBu⁻ (X = OtBu, tert-butoxo)", "ωB97M-V": 1.0, "PBE0-D3(BJ)": 1.0, "r²SCAN-D4": 0.87, "B2GP-PLYP-D3(BJ)": 1.02, "CCSD(T)": 0.98}, {"member": "e⁻ + AsH2(OSiMe3) → AsH2 + OSiMe3⁻ (X = OSiMe3, trimethylsiloxo)", "ωB97M-V": 0.51, "PBE0-D3(BJ)": 0.56, "r²SCAN-D4": 0.43, "B2GP-PLYP-D3(BJ)": 0.54, "CCSD(T)": 0.45}, {"member": "e⁻ + AsH2(SH) → AsH2 + SH⁻ (X = SH, sulfanyl)", "ωB97M-V": 0.28, "PBE0-D3(BJ)": 0.39, "r²SCAN-D4": 0.29, "B2GP-PLYP-D3(BJ)": 0.32, "CCSD(T)": 0.26}, {"member": "e⁻ + AsH2(SMe) → AsH2 + SMe⁻ (X = SMe, methanethiolato)", "ωB97M-V": 0.63, "PBE0-D3(BJ)": 0.75, "r²SCAN-D4": 0.67, "B2GP-PLYP-D3(BJ)": 0.69, "CCSD(T)": 0.61}], "agreement": {"margin": 0.05, "all methods": {"on_each_member's_sign": {"agree": 30, "disagree": 0}, "on_each_pair's_order": {"agree": 412, "disagree": 5, "too_close_to_tell": 18}}, "PBE0-D3(BJ) against ωB97M-V": {"on_each_member's_sign": {"agree": 30, "disagree": 0}, "on_each_pair's_order": {"agree": 421, "disagree": 1, "too_close_to_tell": 13}, "mean_difference": 0.067, "mean_absolute_difference_as_percent_of_the_mean_size": 4.9, "mean_absolute_difference_in_changes_between_members_as_percent_of_their_mean_size": 5.6}, "r²SCAN-D4 against ωB97M-V": {"on_each_member's_sign": {"agree": 30, "disagree": 0}, "on_each_pair's_order": {"agree": 417, "disagree": 2, "too_close_to_tell": 16}, "mean_difference": -0.051, "mean_absolute_difference_as_percent_of_the_mean_size": 5.3, "mean_absolute_difference_in_changes_between_members_as_percent_of_their_mean_size": 8.1}, "B2GP-PLYP-D3(BJ) against ωB97M-V": {"on_each_member's_sign": {"agree": 30, "disagree": 0}, "on_each_pair's_order": {"agree": 421, "disagree": 0, "too_close_to_tell": 14}, "mean_difference": 0.048, "mean_absolute_difference_as_percent_of_the_mean_size": 3.5, "mean_absolute_difference_in_changes_between_members_as_percent_of_their_mean_size": 4.3}, "CCSD(T) against ωB97M-V": {"on_each_member's_sign": {"agree": 29, "disagree": 0}, "on_each_pair's_order": {"agree": 394, "disagree": 0, "too_close_to_tell": 12}, "mean_difference": -0.0186, "mean_absolute_difference_as_percent_of_the_mean_size": 1.9, "mean_absolute_difference_in_changes_between_members_as_percent_of_their_mean_size": 3.1}}}, {"quantity": "the threshold at 0 K of dissociative ionisation, in eV", "methods_and_checks": ["A threshold is the least energy that an electron has to bring for the parts at rest, with no barrier or resonance calculated, and a negative one means that the step gives out energy. Single points in PySCF, in a triple-zeta basis with diffuse functions (quadruple zeta for CCSD(T)), on ωB97X-D3(BJ) structures, with a shared spin–orbit shift and, unless the value is vertical, zero-point energy. A member may never have been made. Each ion has the lowest form that any start reached. Other isomers weren't searched for, and may lie lower. The check that follows covers only the members that are marked as within it. On 16 measured thresholds of dissociative ionisation (of halomethanes, three hydrides and three carbonyls), ωB97M-V is off by a mean of 0.25 eV (2.1%), which passes the limit of 3% that was set beforehand, as do its trends."], "members": [{"member": "e⁻ + AsH3 → AsH2⁺ + H + 2 e⁻ (X = H)", "note": "It's within the check.", "ωB97M-V": 12.41, "PBE0-D3(BJ)": 12.53, "r²SCAN-D4": 12.72, "B2GP-PLYP-D3(BJ)": 12.38, "CCSD(T)": 12.46}, {"member": "e⁻ + AsH2Me → AsH2⁺ + CH3 + 2 e⁻ (X = Me)", "ωB97M-V": 11.95, "PBE0-D3(BJ)": 12.11, "r²SCAN-D4": 12.11, "B2GP-PLYP-D3(BJ)": 11.93, "CCSD(T)": 11.96}, {"member": "e⁻ + AsH2Et → AsH2⁺ + C2H5 + 2 e⁻ (X = Et)", "ωB97M-V": 11.85, "PBE0-D3(BJ)": 12.0, "r²SCAN-D4": 12.0, "B2GP-PLYP-D3(BJ)": 11.86, "CCSD(T)": 11.89}, {"member": "e⁻ + AsH2(iPr) → AsH2⁺ + iPr + 2 e⁻ (X = iPr, isopropyl)", "ωB97M-V": 11.73, "PBE0-D3(BJ)": 11.86, "r²SCAN-D4": 11.87, "B2GP-PLYP-D3(BJ)": 11.76, "CCSD(T)": 11.81}, {"member": "e⁻ + AsH2(tBu) → AsH2⁺ + tBu + 2 e⁻ (X = tBu, tert-butyl)", "ωB97M-V": 11.69, "PBE0-D3(BJ)": 11.77, "r²SCAN-D4": 11.79, "B2GP-PLYP-D3(BJ)": 11.73, "CCSD(T)": 11.78}, {"member": "e⁻ + AsH2(CF3) → AsH2⁺ + CF3 + 2 e⁻ (X = CF3, trifluoromethyl)", "ωB97M-V": 12.07, "PBE0-D3(BJ)": 12.09, "r²SCAN-D4": 12.19, "B2GP-PLYP-D3(BJ)": 11.98, "CCSD(T)": 12.04}, {"member": "e⁻ + AsH2(vinyl) → AsH2⁺ + C2H3 + 2 e⁻ (X = vinyl, vinyl)", "ωB97M-V": 12.33, "PBE0-D3(BJ)": 12.48, "r²SCAN-D4": 12.48, "B2GP-PLYP-D3(BJ)": 12.37, "CCSD(T)": 12.35}, {"member": "e⁻ + AsH2Ph → AsH2⁺ + Ph + 2 e⁻ (X = Ph)", "ωB97M-V": 12.41, "PBE0-D3(BJ)": 12.54, "r²SCAN-D4": 12.54, "B2GP-PLYP-D3(BJ)": 12.5, "CCSD(T)": 12.46}, {"member": "e⁻ + AsH2(SiH3) → AsH2⁺ + SiH3 + 2 e⁻ (X = SiH3, silyl)", "ωB97M-V": 12.07, "PBE0-D3(BJ)": 12.22, "r²SCAN-D4": 12.29, "B2GP-PLYP-D3(BJ)": 12.07, "CCSD(T)": 12.06}, {"member": "e⁻ + AsH2(SiMe3) → AsH2⁺ + SiMe3 + 2 e⁻ (X = SiMe3, trimethylsilyl)", "ωB97M-V": 12.3, "PBE0-D3(BJ)": 12.4, "r²SCAN-D4": 12.47, "B2GP-PLYP-D3(BJ)": 12.29, "CCSD(T)": 12.27}, {"member": "e⁻ + AsH2Cl → AsH2⁺ + Cl + 2 e⁻ (X = Cl)", "ωB97M-V": 12.44, "PBE0-D3(BJ)": 12.63, "r²SCAN-D4": 12.78, "B2GP-PLYP-D3(BJ)": 12.41, "CCSD(T)": 12.42}, {"member": "e⁻ + AsH2Br → AsH2⁺ + Br + 2 e⁻ (X = Br)", "ωB97M-V": 11.83, "PBE0-D3(BJ)": 12.13, "r²SCAN-D4": 12.29, "B2GP-PLYP-D3(BJ)": 11.91, "CCSD(T)": 11.88}, {"member": "e⁻ + AsH2I → AsH2⁺ + I + 2 e⁻ (X = I)", "ωB97M-V": 11.26, "PBE0-D3(BJ)": 11.6, "r²SCAN-D4": 11.71, "B2GP-PLYP-D3(BJ)": 11.37, "CCSD(T)": 11.32}, {"member": "e⁻ + AsH2(NCO) → AsH2⁺ + NCO + 2 e⁻ (X = NCO, isocyanato)", "ωB97M-V": 12.45, "PBE0-D3(BJ)": 12.66, "r²SCAN-D4": 12.71, "B2GP-PLYP-D3(BJ)": 12.62, "CCSD(T)": 12.52}, {"member": "e⁻ + AsH2(NH2) → AsH2⁺ + NH2 + 2 e⁻ (X = NH2, amido)", "ωB97M-V": 12.0, "PBE0-D3(BJ)": 12.13, "r²SCAN-D4": 12.17, "B2GP-PLYP-D3(BJ)": 12.0, "CCSD(T)": 12.03}, {"member": "e⁻ + AsH2(NHMe) → AsH2⁺ + NHMe + 2 e⁻ (X = NHMe, methylamido)", "ωB97M-V": 11.8, "PBE0-D3(BJ)": 11.92, "r²SCAN-D4": 11.95, "B2GP-PLYP-D3(BJ)": 11.84, "CCSD(T)": 11.86}, {"member": "e⁻ + AsH2(NHtBu) → AsH2⁺ + NHtBu + 2 e⁻ (X = NHtBu, tert-butylamido)", "ωB97M-V": 11.81, "PBE0-D3(BJ)": 11.93, "r²SCAN-D4": 11.95, "B2GP-PLYP-D3(BJ)": 11.86, "CCSD(T)": 11.87}, {"member": "e⁻ + AsH2(NMe2) → AsH2⁺ + NMe2 + 2 e⁻ (X = NMe2, dimethylamido)", "ωB97M-V": 11.56, "PBE0-D3(BJ)": 11.66, "r²SCAN-D4": 11.69, "B2GP-PLYP-D3(BJ)": 11.63, "CCSD(T)": 11.65}, {"member": "e⁻ + AsH2(NEtMe) → AsH2⁺ + NEtMe + 2 e⁻ (X = NEtMe, ethylmethylamido)", "ωB97M-V": 11.51, "PBE0-D3(BJ)": 11.63, "r²SCAN-D4": 11.65, "B2GP-PLYP-D3(BJ)": 11.59, "CCSD(T)": 11.61}, {"member": "e⁻ + AsH2(NEt2) → AsH2⁺ + NEt2 + 2 e⁻ (X = NEt2, diethylamido)", "ωB97M-V": 11.49, "PBE0-D3(BJ)": 11.6, "r²SCAN-D4": 11.62, "B2GP-PLYP-D3(BJ)": 11.57, "CCSD(T)": 11.59}, {"member": "e⁻ + AsH2(NiPr2) → AsH2⁺ + NiPr2 + 2 e⁻ (X = NiPr2, diisopropylamido)", "ωB97M-V": 11.47, "PBE0-D3(BJ)": 11.57, "r²SCAN-D4": 11.57, "B2GP-PLYP-D3(BJ)": 11.54, "CCSD(T)": 11.53}, {"member": "e⁻ + AsH2(hmds) → AsH2⁺ + hmds + 2 e⁻ (X = hmds, bis(trimethylsilyl)amido)", "ωB97M-V": 12.21, "PBE0-D3(BJ)": 12.33, "r²SCAN-D4": 12.31, "B2GP-PLYP-D3(BJ)": 12.35}, {"member": "e⁻ + AsH2(OH) → AsH2⁺ + OH + 2 e⁻ (X = OH, hydroxo)", "ωB97M-V": 12.55, "PBE0-D3(BJ)": 12.65, "r²SCAN-D4": 12.79, "B2GP-PLYP-D3(BJ)": 12.58, "CCSD(T)": 12.62}, {"member": "e⁻ + AsH2(OMe) → AsH2⁺ + OCH3 + 2 e⁻ (X = OMe, methoxo)", "ωB97M-V": 12.08, "PBE0-D3(BJ)": 12.15, "r²SCAN-D4": 12.26, "B2GP-PLYP-D3(BJ)": 12.18, "CCSD(T)": 12.22}, {"member": "e⁻ + AsH2(OEt) → AsH2⁺ + OEt + 2 e⁻ (X = OEt, ethoxo)", "note": "OEt keeps 1 imaginary mode, of up to 64i cm⁻¹, which pushing the atoms that way didn't remove.", "ωB97M-V": 12.07, "PBE0-D3(BJ)": 12.14, "r²SCAN-D4": 12.25, "B2GP-PLYP-D3(BJ)": 12.2, "CCSD(T)": 12.23}, {"member": "e⁻ + AsH2(OiPr) → AsH2⁺ + OiPr + 2 e⁻ (X = OiPr, isopropoxo)", "ωB97M-V": 12.13, "PBE0-D3(BJ)": 12.2, "r²SCAN-D4": 12.3, "B2GP-PLYP-D3(BJ)": 12.24, "CCSD(T)": 12.27}, {"member": "e⁻ + AsH2(OtBu) → AsH2⁺ + OtBu + 2 e⁻ (X = OtBu, tert-butoxo)", "ωB97M-V": 12.08, "PBE0-D3(BJ)": 12.16, "r²SCAN-D4": 12.25, "B2GP-PLYP-D3(BJ)": 12.2, "CCSD(T)": 12.21}, {"member": "e⁻ + AsH2(OSiMe3) → AsH2⁺ + OSiMe3 + 2 e⁻ (X = OSiMe3, trimethylsiloxo)", "ωB97M-V": 12.71, "PBE0-D3(BJ)": 12.79, "r²SCAN-D4": 12.87, "B2GP-PLYP-D3(BJ)": 12.85, "CCSD(T)": 12.85}, {"member": "e⁻ + AsH2(SH) → AsH2⁺ + SH + 2 e⁻ (X = SH, sulfanyl)", "ωB97M-V": 11.85, "PBE0-D3(BJ)": 12.07, "r²SCAN-D4": 12.17, "B2GP-PLYP-D3(BJ)": 11.85, "CCSD(T)": 11.85}, {"member": "e⁻ + AsH2(SMe) → AsH2⁺ + SMe + 2 e⁻ (X = SMe, methanethiolato)", "ωB97M-V": 11.73, "PBE0-D3(BJ)": 11.94, "r²SCAN-D4": 12.03, "B2GP-PLYP-D3(BJ)": 11.76, "CCSD(T)": 11.76}], "agreement": {"margin": 0.05, "all methods": {"on_each_member's_sign": {"agree": 30, "disagree": 0}, "on_each_pair's_order": {"agree": 353, "disagree": 16, "too_close_to_tell": 66}}, "PBE0-D3(BJ) against ωB97M-V": {"on_each_member's_sign": {"agree": 30, "disagree": 0}, "on_each_pair's_order": {"agree": 373, "disagree": 0, "too_close_to_tell": 62}, "mean_difference": 0.135, "mean_absolute_difference_as_percent_of_the_mean_size": 1.1, "mean_absolute_difference_in_changes_between_members_as_percent_of_their_mean_size": 17.1}, "r²SCAN-D4 against ωB97M-V": {"on_each_member's_sign": {"agree": 30, "disagree": 0}, "on_each_pair's_order": {"agree": 372, "disagree": 9, "too_close_to_tell": 54}, "mean_difference": 0.198, "mean_absolute_difference_as_percent_of_the_mean_size": 1.7, "mean_absolute_difference_in_changes_between_members_as_percent_of_their_mean_size": 23.9}, "B2GP-PLYP-D3(BJ) against ωB97M-V": {"on_each_member's_sign": {"agree": 30, "disagree": 0}, "on_each_pair's_order": {"agree": 387, "disagree": 1, "too_close_to_tell": 47}, "mean_difference": 0.0527, "mean_absolute_difference_as_percent_of_the_mean_size": 0.5, "mean_absolute_difference_in_changes_between_members_as_percent_of_their_mean_size": 16.9}, "CCSD(T) against ωB97M-V": {"on_each_member's_sign": {"agree": 29, "disagree": 0}, "on_each_pair's_order": {"agree": 361, "disagree": 0, "too_close_to_tell": 45}, "mean_difference": 0.06, "mean_absolute_difference_as_percent_of_the_mean_size": 0.6, "mean_absolute_difference_in_changes_between_members_as_percent_of_their_mean_size": 14.4}}}, {"quantity": "the threshold at 0 K of dissociative attachment, with the electron on what remains, in eV", "methods_and_checks": ["A threshold is the least energy that an electron has to bring for the parts at rest, with no barrier or resonance calculated, and a negative one means that the step gives out energy. Single points in PySCF, in a triple-zeta basis with diffuse functions (quadruple zeta for CCSD(T)), on ωB97X-D3(BJ) structures, with a shared spin–orbit shift and, unless the value is vertical, zero-point energy. A member may never have been made. Each ion has the lowest form that any start reached. Other isomers weren't searched for, and may lie lower. Thresholds of attachment aren't checked against measurements."], "members": [{"member": "e⁻ + AsH3 → AsH2⁻ + H (X = H)", "ωB97M-V": 1.91, "PBE0-D3(BJ)": 1.87, "r²SCAN-D4": 1.89, "B2GP-PLYP-D3(BJ)": 1.9, "CCSD(T)": 1.89}, {"member": "e⁻ + AsH2Me → AsH2⁻ + CH3 (X = Me)", "ωB97M-V": 1.45, "PBE0-D3(BJ)": 1.46, "r²SCAN-D4": 1.28, "B2GP-PLYP-D3(BJ)": 1.45, "CCSD(T)": 1.4}, {"member": "e⁻ + AsH2Et → AsH2⁻ + C2H5 (X = Et)", "ωB97M-V": 1.36, "PBE0-D3(BJ)": 1.34, "r²SCAN-D4": 1.17, "B2GP-PLYP-D3(BJ)": 1.38, "CCSD(T)": 1.32}, {"member": "e⁻ + AsH2(iPr) → AsH2⁻ + iPr (X = iPr, isopropyl)", "ωB97M-V": 1.24, "PBE0-D3(BJ)": 1.2, "r²SCAN-D4": 1.04, "B2GP-PLYP-D3(BJ)": 1.28, "CCSD(T)": 1.24}, {"member": "e⁻ + AsH2(tBu) → AsH2⁻ + tBu (X = tBu, tert-butyl)", "ωB97M-V": 1.19, "PBE0-D3(BJ)": 1.11, "r²SCAN-D4": 0.96, "B2GP-PLYP-D3(BJ)": 1.26, "CCSD(T)": 1.21}, {"member": "e⁻ + AsH2(CF3) → AsH2⁻ + CF3 (X = CF3, trifluoromethyl)", "ωB97M-V": 1.57, "PBE0-D3(BJ)": 1.43, "r²SCAN-D4": 1.36, "B2GP-PLYP-D3(BJ)": 1.51, "CCSD(T)": 1.47}, {"member": "e⁻ + AsH2(vinyl) → AsH2⁻ + C2H3 (X = vinyl, vinyl)", "ωB97M-V": 1.84, "PBE0-D3(BJ)": 1.82, "r²SCAN-D4": 1.65, "B2GP-PLYP-D3(BJ)": 1.9, "CCSD(T)": 1.78}, {"member": "e⁻ + AsH2Ph → AsH2⁻ + Ph (X = Ph)", "ωB97M-V": 1.92, "PBE0-D3(BJ)": 1.88, "r²SCAN-D4": 1.71, "B2GP-PLYP-D3(BJ)": 2.02, "CCSD(T)": 1.89}, {"member": "e⁻ + AsH2(SiH3) → AsH2⁻ + SiH3 (X = SiH3, silyl)", "ωB97M-V": 1.57, "PBE0-D3(BJ)": 1.56, "r²SCAN-D4": 1.46, "B2GP-PLYP-D3(BJ)": 1.6, "CCSD(T)": 1.49}, {"member": "e⁻ + AsH2(SiMe3) → AsH2⁻ + SiMe3 (X = SiMe3, trimethylsilyl)", "ωB97M-V": 1.8, "PBE0-D3(BJ)": 1.74, "r²SCAN-D4": 1.64, "B2GP-PLYP-D3(BJ)": 1.81, "CCSD(T)": 1.7}, {"member": "e⁻ + AsH2Cl → AsH2⁻ + Cl (X = Cl)", "ωB97M-V": 1.94, "PBE0-D3(BJ)": 1.98, "r²SCAN-D4": 1.95, "B2GP-PLYP-D3(BJ)": 1.94, "CCSD(T)": 1.85}, {"member": "e⁻ + AsH2Br → AsH2⁻ + Br (X = Br)", "ωB97M-V": 1.33, "PBE0-D3(BJ)": 1.48, "r²SCAN-D4": 1.46, "B2GP-PLYP-D3(BJ)": 1.43, "CCSD(T)": 1.31}, {"member": "e⁻ + AsH2I → AsH2⁻ + I (X = I)", "ωB97M-V": 0.76, "PBE0-D3(BJ)": 0.94, "r²SCAN-D4": 0.88, "B2GP-PLYP-D3(BJ)": 0.9, "CCSD(T)": 0.75}, {"member": "e⁻ + AsH2(NCO) → AsH2⁻ + NCO (X = NCO, isocyanato)", "ωB97M-V": 1.95, "PBE0-D3(BJ)": 2.0, "r²SCAN-D4": 1.88, "B2GP-PLYP-D3(BJ)": 2.14, "CCSD(T)": 1.95}, {"member": "e⁻ + AsH2(NH2) → AsH2⁻ + NH2 (X = NH2, amido)", "ωB97M-V": 1.5, "PBE0-D3(BJ)": 1.47, "r²SCAN-D4": 1.34, "B2GP-PLYP-D3(BJ)": 1.53, "CCSD(T)": 1.46}, {"member": "e⁻ + AsH2(NHMe) → AsH2⁻ + NHMe (X = NHMe, methylamido)", "ωB97M-V": 1.3, "PBE0-D3(BJ)": 1.26, "r²SCAN-D4": 1.12, "B2GP-PLYP-D3(BJ)": 1.37, "CCSD(T)": 1.29}, {"member": "e⁻ + AsH2(NHtBu) → AsH2⁻ + NHtBu (X = NHtBu, tert-butylamido)", "ωB97M-V": 1.31, "PBE0-D3(BJ)": 1.27, "r²SCAN-D4": 1.12, "B2GP-PLYP-D3(BJ)": 1.39, "CCSD(T)": 1.3}, {"member": "e⁻ + AsH2(NMe2) → AsH2⁻ + NMe2 (X = NMe2, dimethylamido)", "ωB97M-V": 1.06, "PBE0-D3(BJ)": 1.01, "r²SCAN-D4": 0.86, "B2GP-PLYP-D3(BJ)": 1.16, "CCSD(T)": 1.08}, {"member": "e⁻ + AsH2(NEtMe) → AsH2⁻ + NEtMe (X = NEtMe, ethylmethylamido)", "ωB97M-V": 1.01, "PBE0-D3(BJ)": 0.97, "r²SCAN-D4": 0.82, "B2GP-PLYP-D3(BJ)": 1.11, "CCSD(T)": 1.04}, {"member": "e⁻ + AsH2(NEt2) → AsH2⁻ + NEt2 (X = NEt2, diethylamido)", "ωB97M-V": 0.99, "PBE0-D3(BJ)": 0.94, "r²SCAN-D4": 0.79, "B2GP-PLYP-D3(BJ)": 1.1, "CCSD(T)": 1.02}, {"member": "e⁻ + AsH2(NiPr2) → AsH2⁻ + NiPr2 (X = NiPr2, diisopropylamido)", "ωB97M-V": 0.97, "PBE0-D3(BJ)": 0.92, "r²SCAN-D4": 0.74, "B2GP-PLYP-D3(BJ)": 1.06, "CCSD(T)": 0.96}, {"member": "e⁻ + AsH2(hmds) → AsH2⁻ + hmds (X = hmds, bis(trimethylsilyl)amido)", "ωB97M-V": 1.72, "PBE0-D3(BJ)": 1.67, "r²SCAN-D4": 1.48, "B2GP-PLYP-D3(BJ)": 1.87}, {"member": "e⁻ + AsH2(OH) → AsH2⁻ + OH (X = OH, hydroxo)", "ωB97M-V": 2.05, "PBE0-D3(BJ)": 2.0, "r²SCAN-D4": 1.96, "B2GP-PLYP-D3(BJ)": 2.1, "CCSD(T)": 2.05}, {"member": "e⁻ + AsH2(OMe) → AsH2⁻ + OCH3 (X = OMe, methoxo)", "ωB97M-V": 1.58, "PBE0-D3(BJ)": 1.49, "r²SCAN-D4": 1.43, "B2GP-PLYP-D3(BJ)": 1.7, "CCSD(T)": 1.65}, {"member": "e⁻ + AsH2(OEt) → AsH2⁻ + OEt (X = OEt, ethoxo)", "note": "OEt keeps 1 imaginary mode, of up to 64i cm⁻¹, which pushing the atoms that way didn't remove.", "ωB97M-V": 1.58, "PBE0-D3(BJ)": 1.49, "r²SCAN-D4": 1.42, "B2GP-PLYP-D3(BJ)": 1.72, "CCSD(T)": 1.66}, {"member": "e⁻ + AsH2(OiPr) → AsH2⁻ + OiPr (X = OiPr, isopropoxo)", "ωB97M-V": 1.63, "PBE0-D3(BJ)": 1.55, "r²SCAN-D4": 1.47, "B2GP-PLYP-D3(BJ)": 1.77, "CCSD(T)": 1.7}, {"member": "e⁻ + AsH2(OtBu) → AsH2⁻ + OtBu (X = OtBu, tert-butoxo)", "ωB97M-V": 1.58, "PBE0-D3(BJ)": 1.5, "r²SCAN-D4": 1.42, "B2GP-PLYP-D3(BJ)": 1.72, "CCSD(T)": 1.65}, {"member": "e⁻ + AsH2(OSiMe3) → AsH2⁻ + OSiMe3 (X = OSiMe3, trimethylsiloxo)", "ωB97M-V": 2.21, "PBE0-D3(BJ)": 2.13, "r²SCAN-D4": 2.04, "B2GP-PLYP-D3(BJ)": 2.37, "CCSD(T)": 2.28}, {"member": "e⁻ + AsH2(SH) → AsH2⁻ + SH (X = SH, sulfanyl)", "ωB97M-V": 1.35, "PBE0-D3(BJ)": 1.41, "r²SCAN-D4": 1.34, "B2GP-PLYP-D3(BJ)": 1.37, "CCSD(T)": 1.28}, {"member": "e⁻ + AsH2(SMe) → AsH2⁻ + SMe (X = SMe, methanethiolato)", "ωB97M-V": 1.24, "PBE0-D3(BJ)": 1.28, "r²SCAN-D4": 1.2, "B2GP-PLYP-D3(BJ)": 1.28, "CCSD(T)": 1.19}], "agreement": {"margin": 0.05, "all methods": {"on_each_member's_sign": {"agree": 30, "disagree": 0}, "on_each_pair's_order": {"agree": 352, "disagree": 16, "too_close_to_tell": 67}}, "PBE0-D3(BJ) against ωB97M-V": {"on_each_member's_sign": {"agree": 30, "disagree": 0}, "on_each_pair's_order": {"agree": 373, "disagree": 0, "too_close_to_tell": 62}, "mean_difference": -0.0247, "mean_absolute_difference_as_percent_of_the_mean_size": 4.0, "mean_absolute_difference_in_changes_between_members_as_percent_of_their_mean_size": 16.9}, "r²SCAN-D4 against ωB97M-V": {"on_each_member's_sign": {"agree": 30, "disagree": 0}, "on_each_pair's_order": {"agree": 372, "disagree": 9, "too_close_to_tell": 54}, "mean_difference": -0.134, "mean_absolute_difference_as_percent_of_the_mean_size": 10.1, "mean_absolute_difference_in_changes_between_members_as_percent_of_their_mean_size": 24.1}, "B2GP-PLYP-D3(BJ) against ωB97M-V": {"on_each_member's_sign": {"agree": 30, "disagree": 0}, "on_each_pair's_order": {"agree": 388, "disagree": 1, "too_close_to_tell": 46}, "mean_difference": 0.0743, "mean_absolute_difference_as_percent_of_the_mean_size": 5.3, "mean_absolute_difference_in_changes_between_members_as_percent_of_their_mean_size": 16.6}, "CCSD(T) against ωB97M-V": {"on_each_member's_sign": {"agree": 29, "disagree": 0}, "on_each_pair's_order": {"agree": 360, "disagree": 0, "too_close_to_tell": 46}, "mean_difference": -0.0114, "mean_absolute_difference_as_percent_of_the_mean_size": 2.9, "mean_absolute_difference_in_changes_between_members_as_percent_of_their_mean_size": 14.5}}}]}